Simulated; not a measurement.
{"formula": "Hf3Co2Ir", "space_group": "Cmmm", "property": "optical response and colour of a metal", "method": {"name": "r²SCAN", "program": "dft", "known_error": "In our tests on 21 metals, its reflectance near 633 nm missed the measured one by 4 percentage points in the median, but by 19 to 28 in copper, TiN and AuAl₂, and in an earlier test by 38 in VN."}, "notes": ["The spectrum is that of independent particles, without local fields or spin–orbit coupling. The free electrons' damping isn't calculated, but taken as 0.1 eV. The transitions between bands are smeared by 0.1 eV, and their lifetimes, which would smooth peaks and dips, are left out.", "A reflectance is a flat surface's at normal incidence, and the colour is that of its mirror reflection in daylight. They and ε are means over polarisations. The film is free-standing and has that mean ε, and the sunlight is AM1.5G. The sphere is far smaller than the wavelength, and a value for a range is a mean over photon energy. The dip is the lowest clear local minimum from 390 to 750 nm, and its place is only rough.", "These are the figures of the magnetic order that is given, and can change much with that order. The plasma energy and colour can be far off if the moments are false.", "The lowest plasmon is taken as the first energy at which ε₁ rises through zero with an ε₂ under 2, or under 5 if that zero is sharp. The strongest peak of energy loss can lie far higher. Over 8 eV ε₁ often grazes zero, so the plasmon can be many eV wide, and another zero could have counted. Its energy hasn't been tested against measurement.", "The remaining notes are on the crystal's structure and ground state.", "r²SCAN can give a metal moments that are too large, or that the real one lacks, and can choose the wrong order."], "values": {"unscreened_plasma_energy_of_free_electrons_eV": 4.03, "least_unscreened_plasma_energy_over_polarisations_eV": 3.33, "polarisation_of_plasmon_and_onset": "along c", "lowest_plasmon_eV": 16.27, "interband_onset_eV": null, "reflectance_percent": {"450 nm": 47, "550 nm": 42, "633 nm": 43, "650 nm": 43}, "permittivity_at_633_nm": {"ε1": 7.1, "ε2": 14}, "dip_in_reflectance": {"wavelength_nm": 580, "reflectance_percent": 42}, "interband_ε2": {"0.5 eV": 40, "0.75 eV": 26, "1 eV": 24, "1.25 eV": 18, "1.5 eV": 15, "2 eV": 14, "3 eV": 17, "5 eV": 12}, "colour_CIELAB": {"L*": 72, "a*": 1, "b*": -4, "C*": 4}, "sunlight_absorbed_by_an_opaque_piece_percent": 50, "daylight_through_a_10_nm_film_percent": 29, "width_of_hyperbolic_range_eV": 0.0, "absorption_of_a_small_sphere_in_water_um2_per_um3": {"400 to 700 nm": 11, "700 to 1350 nm": 6.9}, "mean_interband_ε2_from_800_to_2500_nm": 23}, "structure": {"cell": {"a": 4.524, "b": 13.581, "c": 3.226}, "sites": [["Hf", "2a", 0, 0, 0], ["Hf", "4i", 0, 0.3297, 0], ["Co", "4j", 0, 0.1657, 0.5], ["Ir", "2c", 0.5, 0, 0.5]], "relaxed_in": "r²SCAN", "starting_structure": "a calculated one from the Alexandria database"}, "ground_state": {"method": "r²SCAN", "program": "dft", "energy_above_hull_meV_per_atom": 0, "magnetic_order": "ferromagnetic"}, "notes_on_the_results": {"notes": ["The free electrons' plasma energy is 4.03 eV (3.7 along a, 3.3 along b and 4.9 along c). The plasmon is given for light polarised along c, where the crystal conducts best. That polarisation's ε₁ first rises through zero at 1.46 eV, but with an ε₂ of 11 that is too damped to count as a plasmon. The lowest zero that is sharp, or has little loss, is the plasmon at 16.27 eV.", "Up to 8 eV, the mean ε₂ of the transitions between bands has a local peak of 18 at 2.8 eV. For light polarised along c, the ε₂ of the transitions between bands is already over 1 at 0.3 eV, the lowest energy that is looked at, so no onset is given. A clear window, in which it stays under 1 just above the plasmon, is looked for only where the plasmon lies under 5 eV.", "At 633 nm, depending on the polarisation, it reflects 45% along a, 45% along b and 39% along c, a contrast of 6 points.", "The absorption of a small sphere of it in water has no strong, clear peak between 0.5 and 5 eV, but rises to 41 μm² per μm³ by 5 eV. The sphere's plasmon needs ε₁ near −3.5 and a small ε₂.", "From 0.77 eV to 1.45 eV, ε₁ is negative for one polarisation and positive for another, and that is the widest of several such stretches. But to count as hyperbolic it has to be larger in size than ε₂ in both, and no such range is 0.05 eV wide. Within that stretch it comes nearest at 1.16 eV, where ε is 1.3 + 23i along a, 6.8 + 22i along b and −11 + 15i along c."]}, "run_times": {"this_property": ["r²SCAN single point with independent-particle optics (6 atoms, 864 k-points, 432-point k-mesh for the optics, 130 bands, k·p interpolation between the k-points, spin-polarised): 2.2 min on 4 vCPUs (AMD EPYC)."]}}